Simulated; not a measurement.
{"material": "AuIn₂ on c-BN(110)", "family": "contacts to nitride semiconductors", "design": {"semiconductor": "c-BN", "face": "(110)", "contact": "AuIn2"}, "name": "AuIn₂ on c-BN(110)", "semiconductor": "c-BN", "semiconductor_face": "(110)", "contact": "AuIn2", "contact_structure": "relaxed from COD 9009001", "contact_space_group": "Fm-3m", "spin": "none, so any magnetic order is left out", "terminating_element": null, "segregated_element": null, "method": "Periodic cells of alternating semiconductor and contact, each with two interfaces and its own orientation of the contact, which takes the strain. The learned potential PET-MAD chose each cell's endings and arrangement. Our DFT code then relaxed all but the semiconductor's middle in r²SCAN (PAW, 480 eV). A barrier joins r²SCAN's Fermi level to the bulk's HSE06 band edges through the electrostatic potential in that middle, with spin–orbit coupling in the valence edge. It and the interface energy are means of the cell's two interfaces. The interface energy is against the bulk semiconductor and the strained contact, whose strain energy is the learned potential's, at the chemical potentials given, which are in the middle of any range that is left free, and against the pure element for any added atoms. That with no reservoir has each cell at the potentials that favour it least, of those that the two crystals allow. A relaxation has settled once its forces are under 0.12 eV/Å and the next step promises under 0.03 eV, or once they are under 0.35 eV/Å and two steps have gained under 0.03 eV.", "check_against_measurements": {"summary": "This method failed its comparison with measurements on such contacts. Against published electron barriers of 13 contacts on GaN and AlN, it was 1.16 eV off (root mean square), though studies of n-type and p-type layers differ by more than that among themselves. Within one study, the difference between two contacts was 1.00 eV off, which is worse than the 0.42 eV of predicting none. AlGaN₂, BN, most compounds and interface energies are unchecked. That comparison came before the search was made to favour stoichiometric faces, and a rerun of most of its cases was still worse than predicting none. The calculated gaps of GaN and AlN are 3.15 and 5.61 eV, against a measured 3.43 (Liu et al., MRS Proceedings) and 6.02 (Physical Review B 82, 075208, 2010). So these values are this method's, and aren't known to be a real contact's.", "properties": {}}, "notes": ["with one cell, the barrier is that of the arrangement found, and another search could give a different one", "every interface is clean and at 0 K; the search lets the outer 3 to 4 Å of each crystal mix, which for a reactive metal can take up most or all of the contact, as that may be only 11 Å thick", "the search is short and can miss the lowest arrangement, and the barriers have no image lowering or band bending", "the k-mesh is shifted to leave out the zone's centre, so states at a band's very edge aren't sampled; a negative barrier means that the Fermi level lies in the band, and its size is rough", "VASP supplied the band edges' small steps from the k-mesh to the true extrema, and the spin–orbit shift", "in choosing the cells, any more or less N than a stoichiometric face has was priced at whichever end of the semiconductor's range of chemical potentials favours it least"], "electron_barrier_eV": 2.03, "hole_barrier_eV": 3.76, "hse06_band_gap_eV": 5.78, "interface_energy_J_per_m2": 3.5, "interface_energy_with_no_reservoir_J_per_m2": 3.5, "values_are": "means over the cells", "cells_without_a_result": 0, "barrier_standard_error_eV": 0.27, "barrier_standard_error_is": "from the 0.27 eV by which such a contact's cells usually scatter", "chemical_potentials_against_the_elements_eV": {"B": -1.32, "N": -1.32, "Au": -0.47, "In": -0.23}, "cells": [{"contact_face": "(110)", "contact_strains_percent": [-4.8, -4.8], "area_angstrom2": 27.7, "formula": "Au6B48In12N48", "electron_barrier_eV": 2.03, "hole_barrier_eV": 3.76, "interface_energy_J_per_m2": 3.5, "k_mesh": [6, 4, 1], "largest_force_eV_per_angstrom": 0.2, "relaxation_settled": true, "thickest_mixed_layer_angstrom": 0.0, "contact_atoms": 18, "contact_atoms_over_3.6_angstrom_from_the_semiconductors": 14, "structure_from_the_learned_potential": {"lattice_angstrom": [[2.555, 3.613, 0.0], [-5.11, 3.613, 0.0], [-0.025, -1.776, 37.881]], "species": ["Au", "In", "In", "Au", "In", "In", "N", "N", "N", "B", "B", "B", "N", "N", "N", "B", "B", "B", "N", "N", "N", "B", "B", "B", "B", "N", "N", "B", "B", "N", "N", "N", "N", "B", "B", "B", "N", "N", "N", "B", "B", "B", "N", "N", "N", "B", "B", "B", "N", "N", "N", "B", "B", "B", "N", "N", "N", "B", "B", "B", "N", "N", "N", "B", "B", "B", "N", "N", "N", "B", "B", "B", "B", "B", "B", "N", "N", "N", "N", "N", "B", "N", "B", "B", "B", "B", "B", "N", "N", "N", "B", "B", "B", "N", "N", "N", "B", "B", "B", "N", "N", "N", "In", "In", "Au", "In", "In", "Au", "In", "In", "Au", "In", "In", "Au"], "cartesian_positions_angstrom": [[-4.084, 4.35, -15.326], [0.967, 3.489, -15.2], [-1.483, 5.227, -15.006], [-0.122, 4.328, -12.732], [0.056, 1.454, -12.695], [-2.652, 3.409, -11.951], [-2.552, 2.609, -9.598], [-2.549, 6.224, -9.594], [0.005, 2.621, -9.583], [-1.29, 5.554, -9.354], [1.281, 1.958, -9.357], [-1.256, 1.946, -9.35], [-3.827, 4.464, -8.338], [-1.28, 4.465, -8.33], [1.282, 4.459, -8.338], [-0.001, 3.584, -8.325], [-5.1, 3.578, -8.331], [-2.555, 3.591, -8.315], [-2.554, 2.688, -7.032], [0.002, 2.692, -7.021], [-2.555, 6.304, -7.024], [-1.273, 1.794, -6.994], [1.279, 1.795, -6.996], [-1.278, 5.411, -6.991], [-0.002, -0.012, -5.739], [-1.28, 0.891, -5.747], [-1.278, 4.505, -5.747], [-0.0, 3.6, -5.736], [-2.555, 3.602, -5.744], [-3.835, 4.501, -5.753], [-2.56, 6.315, -4.47], [-2.553, 2.701, -4.474], [0.0, 2.701, -4.47], [-1.275, 1.801, -4.462], [1.276, 1.799, -4.467], [-1.279, 5.42, -4.463], [-1.278, 4.517, -3.194], [-3.832, 4.517, -3.194], [-1.278, 0.903, -3.194], [-2.555, 3.613, -3.194], [-5.11, 3.613, -3.194], [0.0, 3.613, -3.194], [-2.555, 2.71, -1.916], [-2.555, 6.323, -1.916], [0.0, 2.71, -1.916], [-1.278, 5.42, -1.916], [1.278, 1.807, -1.916], [-1.278, 1.807, -1.916], [-1.278, 4.517, -0.639], [-3.832, 4.517, -0.639], [-1.278, 0.903, -0.639], [-2.555, 3.613, -0.639], [0.0, 0.0, -0.639], [0.0, 3.613, -0.639], [-2.555, 2.71, 0.639], [-2.555, 6.323, 0.639], [0.0, 2.71, 0.639], [-1.278, 5.42, 0.639], [-3.832, 5.42, 0.639], [-1.278, 1.807, 0.639], [-1.278, 4.517, 1.916], [-3.832, 4.517, 1.916], [-1.278, 0.903, 1.916], [-2.555, 3.613, 1.916], [-5.11, 3.613, 1.916], [0.0, 3.613, 1.916], [-2.555, 2.71, 3.194], [-2.555, 6.323, 3.194], [0.0, 2.71, 3.194], [-1.278, 5.42, 3.194], [1.278, 1.807, 3.194], [-1.278, 1.807, 3.194], [-0.0, 3.61, 4.462], [-0.004, -0.005, 4.464], [-2.551, 3.612, 4.462], [-1.276, 4.513, 4.473], [-1.28, 0.9, 4.476], [-3.835, 4.506, 4.473], [-2.552, 6.316, 5.749], [-2.554, 2.7, 5.746], [-1.276, 5.415, 5.739], [0.001, 2.699, 5.745], [-1.276, 1.801, 5.745], [1.282, 1.803, 5.738], [-2.551, 3.609, 6.988], [0.001, -0.002, 6.987], [-0.001, 3.607, 6.988], [-1.276, 4.505, 7.022], [-1.278, 0.888, 7.027], [-3.831, 4.503, 7.027], [1.28, 1.802, 8.306], [-1.275, 5.404, 8.32], [-1.274, 1.787, 8.327], [-2.553, 6.282, 8.327], [-2.554, 2.666, 8.329], [0.005, 2.667, 8.332], [-2.541, 3.767, 9.338], [-0.01, 0.15, 9.345], [0.001, 3.779, 9.346], [-1.278, 4.44, 9.572], [1.282, 4.43, 9.586], [-3.832, 4.441, 9.592], [-3.935, 5.226, 11.954], [-1.227, 3.27, 12.691], [-1.406, 6.145, 12.738], [-2.778, 7.047, 15.008], [-0.327, 5.311, 15.209], [-0.269, 2.558, 15.322], [0.99, 1.674, 17.671], [-1.453, 3.402, 17.804], [-1.507, 6.15, 17.638], [-0.287, 5.291, 20.215], [-2.731, 7.018, 20.075], [-0.229, 2.54, 20.247]]}, "structure_relaxed_in_r2scan": {"lattice_angstrom": [[2.555, 3.613, 0.0], [-5.11, 3.613, 0.0], [-0.051, -1.774, 37.854]], "species": ["Au", "In", "In", "Au", "In", "In", "N", "N", "N", "B", "B", "B", "N", "N", "N", "B", "B", "B", "N", "N", "N", "B", "B", "B", "B", "N", "N", "B", "B", "N", "N", "N", "N", "B", "B", "B", "N", "N", "N", "B", "B", "B", "N", "N", "N", "B", "B", "B", "N", "N", "N", "B", "B", "B", "N", "N", "N", "B", "B", "B", "N", "N", "N", "B", "B", "B", "N", "N", "N", "B", "B", "B", "B", "B", "B", "N", "N", "N", "N", "N", "B", "N", "B", "B", "B", "B", "B", "N", "N", "N", "B", "B", "B", "N", "N", "N", "B", "B", "B", "N", "N", "N", "In", "In", "Au", "In", "In", "Au", "In", "In", "Au", "In", "In", "Au"], "cartesian_positions_angstrom": [[-3.969, 4.323, -15.295], [1.077, 3.462, -15.162], [-1.373, 5.202, -15.169], [-0.167, 4.375, -12.752], [-0.017, 1.538, -12.78], [-2.788, 3.518, -12.35], [-2.551, 2.656, -9.564], [-2.553, 6.271, -9.556], [-0.002, 2.656, -9.55], [-1.28, 5.593, -9.374], [1.28, 1.985, -9.374], [-1.274, 1.984, -9.358], [-3.832, 4.499, -8.326], [-1.277, 4.502, -8.324], [1.278, 4.499, -8.321], [0.002, 3.624, -8.346], [-5.11, 3.623, -8.346], [-2.555, 3.625, -8.345], [-2.555, 2.718, -7.015], [0.002, 2.717, -7.01], [-2.558, 6.326, -7.01], [-1.275, 1.818, -7.008], [1.276, 1.812, -7.005], [-1.278, 5.43, -7.004], [0.0, 0.001, -5.746], [-1.275, 0.908, -5.745], [-1.276, 4.517, -5.741], [0.003, 3.616, -5.744], [-2.551, 3.612, -5.743], [-3.829, 4.513, -5.74], [-2.555, 6.325, -4.467], [-2.555, 2.709, -4.465], [0.0, 2.712, -4.467], [-1.276, 1.811, -4.465], [1.277, 1.811, -4.467], [-1.278, 5.424, -4.466], [-1.278, 4.517, -3.194], [-3.832, 4.517, -3.194], [-1.278, 0.903, -3.194], [-2.555, 3.613, -3.194], [-5.11, 3.613, -3.194], [0.0, 3.613, -3.194], [-2.555, 2.71, -1.916], [-2.555, 6.323, -1.916], [0.0, 2.71, -1.916], [-1.278, 5.42, -1.916], [1.278, 1.807, -1.916], [-1.278, 1.807, -1.916], [-1.278, 4.517, -0.639], [-3.832, 4.517, -0.639], [-1.278, 0.903, -0.639], [-2.555, 3.613, -0.639], [0.0, 0.0, -0.639], [0.0, 3.613, -0.639], [-2.555, 2.71, 0.639], [-2.555, 6.323, 0.639], [0.0, 2.71, 0.639], [-1.278, 5.42, 0.639], [-3.832, 5.42, 0.639], [-1.278, 1.807, 0.639], [-1.278, 4.517, 1.916], [-3.832, 4.517, 1.916], [-1.278, 0.903, 1.916], [-2.555, 3.613, 1.916], [-5.11, 3.613, 1.916], [0.0, 3.613, 1.916], [-2.555, 2.71, 3.194], [-2.555, 6.323, 3.194], [0.0, 2.71, 3.194], [-1.278, 5.42, 3.194], [1.278, 1.807, 3.194], [-1.278, 1.807, 3.194], [-0.001, 3.618, 4.467], [0.001, 0.005, 4.467], [-2.557, 3.618, 4.466], [-1.28, 4.518, 4.465], [-1.278, 0.903, 4.464], [-3.833, 4.521, 4.467], [-2.557, 6.323, 5.742], [-2.559, 2.707, 5.739], [-1.282, 5.418, 5.744], [0.0, 2.708, 5.742], [-1.278, 1.807, 5.741], [1.277, 1.807, 5.746], [-2.558, 3.62, 7.0], [-0.004, 0.012, 7.002], [-0.003, 3.623, 7.004], [-1.282, 4.52, 7.011], [-1.281, 0.91, 7.009], [-3.834, 4.522, 7.013], [1.273, 1.82, 8.34], [-1.278, 5.436, 8.342], [-1.281, 1.819, 8.344], [-2.559, 6.312, 8.321], [-2.556, 2.7, 8.32], [-0.004, 2.696, 8.324], [-2.555, 3.798, 9.355], [-0.007, 0.179, 9.367], [-0.004, 3.798, 9.368], [-1.284, 4.468, 9.545], [1.274, 4.465, 9.552], [-3.834, 4.465, 9.558], [-4.091, 5.344, 12.349], [-1.32, 3.364, 12.77], [-1.468, 6.198, 12.744], [-2.688, 7.038, 15.154], [-0.238, 5.298, 15.16], [-0.175, 2.546, 15.291], [1.033, 1.696, 17.67], [-1.361, 3.388, 17.735], [-1.442, 6.156, 17.611], [-0.251, 5.309, 20.18], [-2.644, 7.002, 20.11], [-0.17, 2.542, 20.236]]}}], "run_times": ["structure search with the learned potential PET-MAD (114 atoms): 548 s on 16 vCPUs (AMD EPYC).", "r²SCAN relaxation in our DFT code (114 atoms): 102 s on 16 vCPUs (AMD EPYC).", "r²SCAN single point in our DFT code (114 atoms): 426 s on 16 vCPUs (Intel Xeon)."]}